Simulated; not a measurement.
{"material": "amorphous Si₀.₉Y₀.₁O₁.₉₅ on 4H-SiC", "family": "amorphous insulators on GaN and silicon carbide", "design": {"channel": "4H-SiC", "host": "Si", "guest": "Y", "share": 0.1, "nitrogen": 0}, "what": "one periodic stack of amorphous Si₀.₉Y₀.₁O₁.₉₅ and 4H-SiC(0001), with two interfaces", "formula": "Y4C120H24O82Si152", "method": "Quenched from the melt with the learned potential PET-MAD, and partly relaxed in r²SCAN with the channel's inner planes held. The barriers use this stack's line-up, HSE06 edges for the channel, and dielectric-dependent PBE0 edges for the vibrating glass. The channel is two mirrored halves, whose backs are capped with hydrogen and face each other across a gap.", "check_against_measurements": {"summary": "Barriers for holes were compared with 18 photoemission values from three groups, mostly of simple oxides on GaN. A change of insulator within one group's values was 0.63 eV off, against 1.03 eV for predicting no change, but among the metal oxides alone it was hardly better than predicting no change. Barriers for electrons failed the same check (1.6 eV off, no better than no change), and oxynitrides, the interface's own dipole and the other properties are unchecked.", "properties": {"barrier for holes": {"bar": "missed, with an error in a change of 0.63 eV, where 0.5 was allowed and predicting no change gives 1.03", "least_change_taken_as_resolved": "0.65 eV"}}, "failed": {"barrier for electrons": "an error in a change of 1.63 eV, against a bar of 0.50 and 1.60 for predicting no change"}}, "known_limit": "Against 12 measured cases on GaN and SiC, ten of this method's conduction edges were within about 0.8 eV, as often high as low. MgO's was about 3 eV too low, and that of an oxide of Al and Ti 1.5 eV too high. So a change in the barrier for electrons between insulators was no better than predicting none.", "caveats": ["By our own rule, a cell is partly crystallised if its cations' strongest Bragg peak is over half a perfect crystal's. Glassy ones have 0.15 to 0.4 of it, and some lie between.", "The hybrid's gaps of these glasses can miss those of real films by about 2 eV either way. Silica's is 9.9 eV against a measured 8.9 (Afanas'ev and Stesmans, 2000), and MgO's barriers on GaN are 2.3 eV for holes and 0.1 for electrons, against a measured 1.2 and 2.8 (Supardan and colleagues, 2019)."], "against_photoemission": "This very pair wasn't compared. In the check's SiO₂ on 4H-SiC, the insulator's conduction edge over the channel's valence edge is 0.13 eV above one group's measured value, and the barrier for holes is 0.88 eV above one group's measured value. This design may miss by another amount.", "quench_ps": 13.8, "partly_crystallised": false, "strongest_bragg_peak_of_the_cations": 0.173, "barriers_ev": {"electrons": 2.159, "holes": 3.562}, "r2scan_gap_at_one_k_point_ev": 1.869, "largest_force_left_ev_angstrom": 0.053, "structure_from_learned_potential": {"lattice_angstrom": [[9.228, 5.328, 0.0], [-9.228, 5.328, 0.0], [0.0, 0.0, 47.379]], "sites_fractional": [["Si", 0.001, 0.5066, 0.5775], ["Si", 0.1756, 0.836, 0.5791], ["Si", 0.0039, 0.0047, 0.5771], ["Si", 0.1666, 0.3375, 0.5772], ["Si", 0.3419, 0.6683, 0.5789], ["Si", 0.3309, 0.1677, 0.579], ["Si", 0.501, 0.5023, 0.5765], ["Si", 0.6717, 0.8384, 0.5757], ["Si", 0.5087, 0.0036, 0.5787], ["Si", 0.6685, 0.3398, 0.5782], ["Si", 0.8358, 0.6741, 0.5801], ["Si", 0.8354, 0.1712, 0.5768], ["C", 0.1737, 0.6696, 0.5658], ["C", 0.3397, 0.0047, 0.5664], ["C", 0.1687, 0.1708, 0.5646], ["C", 0.3341, 0.5017, 0.5642], ["C", 0.5024, 0.8357, 0.5645], ["C", 0.4984, 0.3332, 0.5655], ["C", 0.669, 0.6697, 0.5646], ["C", 0.8387, 0.0049, 0.5638], ["C", 0.6689, 0.1722, 0.5647], ["C", 0.8342, 0.5063, 0.5652], ["C", 0.0067, 0.8373, 0.566], ["C", 0.0006, 0.3382, 0.5649], ["Si", 0.1682, 0.6673, 0.5255], ["Si", 0.3346, 0.0009, 0.5257], ["Si", 0.1671, 0.1673, 0.5249], ["Si", 0.3332, 0.5005, 0.5248], ["Si", 0.4997, 0.8334, 0.5249], ["Si", 0.4993, 0.3327, 0.5253], ["Si", 0.6673, 0.6671, 0.525], ["Si", 0.8345, 0.0008, 0.5245], ["Si", 0.6667, 0.1676, 0.5251], ["Si", 0.8333, 0.5012, 0.5254], ["Si", 0.0012, 0.8336, 0.5257], ["Si", 0.9998, 0.3342, 0.525], ["C", 0.1667, 0.5, 0.5121], ["C", 0.3333, 0.8333, 0.5121], ["C", 0.1667, 1.0, 0.5121], ["C", 0.3333, 0.3333, 0.5121], ["C", 0.5, 0.6667, 0.5121], ["C", 0.5, 0.1667, 0.5121], ["C", 0.6667, 0.5, 0.5121], ["C", 0.8333, 0.8333, 0.5121], ["C", 0.6667, 1.0, 0.5121], ["C", 0.8333, 0.3333, 0.5121], ["C", 0.0, 0.6667, 0.5121], ["C", 0.0, 0.1667, 0.5121], ["Si", 0.1667, 0.5, 0.4721], ["Si", 0.3333, 0.8333, 0.4721], ["Si", 0.1667, 1.0, 0.4721], ["Si", 0.3333, 0.3333, 0.4721], ["Si", 0.5, 0.6667, 0.4721], ["Si", 0.5, 0.1667, 0.4721], ["Si", 0.6667, 0.5, 0.4721], ["Si", 0.8333, 0.8333, 0.4721], ["Si", 0.6667, 1.0, 0.4721], ["Si", 0.8333, 0.3333, 0.4721], ["Si", 0.0, 0.6667, 0.4721], ["Si", 0.0, 0.1667, 0.4721], ["C", 0.1667, 0.6667, 0.4588], ["C", 0.3333, 0.0, 0.4588], ["C", 0.1667, 0.1667, 0.4588], ["C", 0.3333, 0.5, 0.4588], ["C", 0.5, 0.8333, 0.4588], ["C", 0.5, 0.3333, 0.4588], ["C", 0.6667, 0.6667, 0.4588], ["C", 0.8333, 0.0, 0.4588], ["C", 0.6667, 0.1667, 0.4588], ["C", 0.8333, 0.5, 0.4588], ["C", 0.0, 0.8333, 0.4588], ["C", 0.0, 0.3333, 0.4588], ["Si", 0.1667, 0.6667, 0.419], ["Si", 0.3333, 0.0, 0.419], ["Si", 0.1667, 0.1667, 0.419], ["Si", 0.3333, 0.5, 0.419], ["Si", 0.5, 0.8333, 0.419], ["Si", 0.5, 0.3333, 0.419], ["Si", 0.6667, 0.6667, 0.419], ["Si", 0.8333, 0.0, 0.419], ["Si", 0.6667, 0.1667, 0.419], ["Si", 0.8333, 0.5, 0.419], ["Si", 0.0, 0.8333, 0.419], ["Si", 0.0, 0.3333, 0.419], ["C", 1.0, 0.5, 0.4058], ["C", 0.1667, 0.8333, 0.4058], ["C", 0.0, 0.0, 0.4058], ["C", 0.1667, 0.3333, 0.4058], ["C", 0.3333, 0.6667, 0.4058], ["C", 0.3333, 0.1667, 0.4058], ["C", 0.5, 0.5, 0.4058], ["C", 0.6667, 0.8333, 0.4058], ["C", 0.5, 1.0, 0.4058], ["C", 0.6667, 0.3333, 0.4058], ["C", 0.8333, 0.6667, 0.4058], ["C", 0.8333, 0.1667, 0.4058], ["Si", 1.0, 0.5, 0.3658], ["Si", 0.1667, 0.8333, 0.3658], ["Si", 0.0, 0.0, 0.3658], ["Si", 0.1667, 0.3333, 0.3658], ["Si", 0.3333, 0.6667, 0.3658], ["Si", 0.3333, 0.1667, 0.3658], ["Si", 0.5, 0.5, 0.3658], ["Si", 0.6667, 0.8333, 0.3658], ["Si", 0.5, 1.0, 0.3658], ["Si", 0.6667, 0.3333, 0.3658], ["Si", 0.8333, 0.6667, 0.3658], ["Si", 0.8333, 0.1667, 0.3658], ["C", 0.1667, 0.6667, 0.3525], ["C", 0.3333, 0.0, 0.3525], ["C", 0.1667, 0.1667, 0.3525], ["C", 0.3333, 0.5, 0.3525], ["C", 0.5, 0.8333, 0.3525], ["C", 0.5, 0.3333, 0.3525], ["C", 0.6667, 0.6667, 0.3525], ["C", 0.8333, 0.0, 0.3525], ["C", 0.6667, 0.1667, 0.3525], ["C", 0.8333, 0.5, 0.3525], ["C", 0.0, 0.8333, 0.3525], ["C", 0.0, 0.3333, 0.3525], ["H", 0.1667, 0.6667, 0.3299], ["H", 0.3333, 0.0, 0.3299], ["H", 0.1667, 0.1667, 0.3299], ["H", 0.3333, 0.5, 0.3299], ["H", 0.5, 0.8333, 0.3299], ["H", 0.5, 0.3333, 0.3299], ["H", 0.6667, 0.6667, 0.3299], ["H", 0.8333, 0.0, 0.3299], ["H", 0.6667, 0.1667, 0.3299], ["H", 0.8333, 0.5, 0.3299], ["H", 0.0, 0.8333, 0.3299], ["H", 0.0, 0.3333, 0.3299], ["Si", 0.9993, 0.5038, 0.0005], ["Si", 0.1651, 0.8356, 0.9995], ["Si", 0.9987, 0.0023, 0.0014], ["Si", 0.1686, 0.3379, 0.9985], ["Si", 0.3342, 0.6678, 0.9991], ["Si", 0.3294, 0.1665, 0.9989], ["Si", 0.4998, 0.5028, 0.9986], ["Si", 0.6626, 0.8352, 0.9993], ["Si", 0.4982, 0.9968, 0.9988], ["Si", 0.6682, 0.3383, 0.9996], ["Si", 0.8329, 0.6702, 0.002], ["Si", 0.8371, 0.1738, 0.9986], ["C", 0.1669, 0.6701, 0.0124], ["C", 0.3338, 0.0015, 0.0123], ["C", 0.1662, 0.1695, 0.0133], ["C", 0.3339, 0.5019, 0.0133], ["C", 0.4991, 0.8347, 0.0137], ["C", 0.4982, 0.3331, 0.0117], ["C", 0.6658, 0.6705, 0.0129], ["C", 0.8316, 0.0032, 0.0121], ["C", 0.6661, 0.168, 0.0114], ["C", 0.8324, 0.502, 0.0147], ["C", 0.0005, 0.8361, 0.0141], ["C", 0.001, 0.3371, 0.0128], ["Si", 0.1669, 0.6674, 0.0527], ["Si", 0.3336, 0.0002, 0.0526], ["Si", 0.1672, 0.1678, 0.053], ["Si", 0.3334, 0.5002, 0.0527], ["Si", 0.4997, 0.8333, 0.0531], ["Si", 0.4992, 0.333, 0.0524], ["Si", 0.6658, 0.6673, 0.0529], ["Si", 0.8328, 0.0007, 0.0528], ["Si", 0.6666, 0.1668, 0.0524], ["Si", 0.8331, 0.5, 0.0537], ["Si", 0.0005, 0.8337, 0.0535], ["Si", 0.0004, 0.334, 0.0528], ["C", 0.1667, 0.5, 0.0663], ["C", 0.3333, 0.8333, 0.0663], ["C", 0.1667, 1.0, 0.0663], ["C", 0.3333, 0.3333, 0.0663], ["C", 0.5, 0.6667, 0.0663], ["C", 0.5, 0.1667, 0.0663], ["C", 0.6667, 0.5, 0.0663], ["C", 0.8333, 0.8333, 0.0663], ["C", 0.6667, 1.0, 0.0663], ["C", 0.8333, 0.3333, 0.0663], ["C", 0.0, 0.6667, 0.0663], ["C", 0.0, 0.1667, 0.0663], ["Si", 0.1667, 0.5, 0.1063], ["Si", 0.3333, 0.8333, 0.1063], ["Si", 0.1667, 1.0, 0.1063], ["Si", 0.3333, 0.3333, 0.1063], ["Si", 0.5, 0.6667, 0.1063], ["Si", 0.5, 0.1667, 0.1063], ["Si", 0.6667, 0.5, 0.1063], ["Si", 0.8333, 0.8333, 0.1063], ["Si", 0.6667, 1.0, 0.1063], ["Si", 0.8333, 0.3333, 0.1063], ["Si", 0.0, 0.6667, 0.1063], ["Si", 0.0, 0.1667, 0.1063], ["C", 0.1667, 0.6667, 0.1196], ["C", 0.3333, 0.0, 0.1196], ["C", 0.1667, 0.1667, 0.1196], ["C", 0.3333, 0.5, 0.1196], ["C", 0.5, 0.8333, 0.1196], ["C", 0.5, 0.3333, 0.1196], ["C", 0.6667, 0.6667, 0.1196], ["C", 0.8333, 0.0, 0.1196], ["C", 0.6667, 0.1667, 0.1196], ["C", 0.8333, 0.5, 0.1196], ["C", 0.0, 0.8333, 0.1196], ["C", 0.0, 0.3333, 0.1196], ["Si", 0.1667, 0.6667, 0.1594], ["Si", 0.3333, 0.0, 0.1594], ["Si", 0.1667, 0.1667, 0.1594], ["Si", 0.3333, 0.5, 0.1594], ["Si", 0.5, 0.8333, 0.1594], ["Si", 0.5, 0.3333, 0.1594], ["Si", 0.6667, 0.6667, 0.1594], ["Si", 0.8333, 0.0, 0.1594], ["Si", 0.6667, 0.1667, 0.1594], ["Si", 0.8333, 0.5, 0.1594], ["Si", 0.0, 0.8333, 0.1594], ["Si", 0.0, 0.3333, 0.1594], ["C", 1.0, 0.5, 0.1726], ["C", 0.1667, 0.8333, 0.1726], ["C", 0.0, 0.0, 0.1726], ["C", 0.1667, 0.3333, 0.1726], ["C", 0.3333, 0.6667, 0.1726], ["C", 0.3333, 0.1667, 0.1726], ["C", 0.5, 0.5, 0.1726], ["C", 0.6667, 0.8333, 0.1726], ["C", 0.5, 1.0, 0.1726], ["C", 0.6667, 0.3333, 0.1726], ["C", 0.8333, 0.6667, 0.1726], ["C", 0.8333, 0.1667, 0.1726], ["Si", 1.0, 0.5, 0.2126], ["Si", 0.1667, 0.8333, 0.2126], ["Si", 0.0, 0.0, 0.2126], ["Si", 0.1667, 0.3333, 0.2126], ["Si", 0.3333, 0.6667, 0.2126], ["Si", 0.3333, 0.1667, 0.2126], ["Si", 0.5, 0.5, 0.2126], ["Si", 0.6667, 0.8333, 0.2126], ["Si", 0.5, 1.0, 0.2126], ["Si", 0.6667, 0.3333, 0.2126], ["Si", 0.8333, 0.6667, 0.2126], ["Si", 0.8333, 0.1667, 0.2126], ["C", 0.1667, 0.6667, 0.2259], ["C", 0.3333, 0.0, 0.2259], ["C", 0.1667, 0.1667, 0.2259], ["C", 0.3333, 0.5, 0.2259], ["C", 0.5, 0.8333, 0.2259], ["C", 0.5, 0.3333, 0.2259], ["C", 0.6667, 0.6667, 0.2259], ["C", 0.8333, 0.0, 0.2259], ["C", 0.6667, 0.1667, 0.2259], ["C", 0.8333, 0.5, 0.2259], ["C", 0.0, 0.8333, 0.2259], ["C", 0.0, 0.3333, 0.2259], ["H", 0.1667, 0.6667, 0.2485], ["H", 0.3333, 0.0, 0.2485], ["H", 0.1667, 0.1667, 0.2485], ["H", 0.3333, 0.5, 0.2485], ["H", 0.5, 0.8333, 0.2485], ["H", 0.5, 0.3333, 0.2485], ["H", 0.6667, 0.6667, 0.2485], ["H", 0.8333, 0.0, 0.2485], ["H", 0.6667, 0.1667, 0.2485], ["H", 0.8333, 0.5, 0.2485], ["H", 0.0, 0.8333, 0.2485], ["H", 0.0, 0.3333, 0.2485], ["O", 0.1559, 0.3781, 0.6969], ["Si", 0.9923, 0.5149, 0.6452], ["O", 0.0486, 0.5675, 0.8863], ["O", 0.1061, 0.9865, 0.9195], ["O", 0.3033, 0.2498, 0.7802], ["O", 0.4749, 0.9717, 0.8831], ["O", 0.8469, 0.2747, 0.793], ["O", 0.0004, 0.523, 0.6112], ["O", 0.1108, 0.9352, 0.6518], ["O", 0.4033, 0.0742, 0.8404], ["O", 0.5552, 0.7999, 0.7664], ["O", 0.3426, 0.6738, 0.9654], ["O", 0.1995, 0.8582, 0.8701], ["Si", 0.3678, 0.3005, 0.8766], ["O", 0.9407, 0.9739, 0.8723], ["Si", 0.9624, 0.9885, 0.9098], ["O", 0.974, 0.766, 0.802], ["O", 0.6839, 0.8635, 0.61], ["Si", 0.6082, 0.9533, 0.7796], ["O", 0.035, 0.3942, 0.6526], ["O", 0.9601, 0.1322, 0.9177], ["Y", 0.343, 0.5029, 0.939], ["O", 0.5992, 0.0572, 0.7555], ["O", 0.6628, 0.3529, 0.6121], ["Si", 0.156, 0.0838, 0.6339], ["Si", 0.4237, 0.0461, 0.8083], ["Si", 0.6655, 0.3569, 0.6462], ["O", 0.7794, 0.5217, 0.8251], ["O", 0.8346, 0.6958, 0.6135], ["O", 0.8491, 0.5438, 0.9217], ["O", 0.0883, 0.0178, 0.8242], ["Si", 0.9417, 0.6072, 0.8114], ["Si", 0.1594, 0.6891, 0.8642], ["O", 0.0022, 0.381, 0.7441], ["Si", 0.4709, 0.298, 0.7736], ["O", 0.5157, 0.2064, 0.7945], ["O", 0.771, 0.0073, 0.7922], ["Y", 0.8282, 0.8407, 0.6459], ["O", 0.8309, 0.4523, 0.6566], ["Si", 0.1971, 0.8416, 0.6474], ["O", 0.299, 0.14, 0.9639], ["Si", 0.4711, 0.8185, 0.8849], ["O", 0.8493, 0.189, 0.964], ["Si", 0.8852, 0.4582, 0.8982], ["O", 0.2044, 0.2284, 0.8602], ["O", 0.0745, 0.9937, 0.7689], ["O", 0.4981, 0.9786, 0.9639], ["Si", 0.7557, 0.8078, 0.8786], ["O", 0.9414, 0.5342, 0.7811], ["Si", 0.1427, 0.167, 0.7674], ["O", 0.2618, 0.9481, 0.7951], ["Si", 0.8395, 0.1707, 0.9303], ["O", 0.4935, 0.5042, 0.6107], ["O", 0.0086, 0.9967, 0.9666], ["Si", 0.1387, 0.3795, 0.7302], ["O", 0.8361, 0.6601, 0.9675], ["O", 0.946, 0.1588, 0.8351], ["O", 0.0748, 0.6346, 0.8335], ["O", 0.5833, 0.4325, 0.6617], ["Si", 0.3564, 0.0129, 0.8717], ["O", 0.1413, 0.2188, 0.7352], ["O", 0.6832, 0.0298, 0.9238], ["O", 0.0131, 0.0183, 0.6124], ["Si", 0.4559, 0.0903, 0.6769], ["Si", 0.688, 0.0103, 0.6262], ["O", 0.6193, 0.8282, 0.8709], ["Si", 0.1519, 0.349, 0.6458], ["O", 0.3205, 0.7002, 0.8685], ["O", 0.5028, 0.5051, 0.9648], ["O", 0.8208, 0.1564, 0.6111], ["O", 0.2907, 0.4926, 0.744], ["Si", 0.8998, 0.1629, 0.8022], ["O", 0.7638, 0.4229, 0.8742], ["O", 0.172, 0.3435, 0.9646], ["Y", 0.5135, 0.6051, 0.75], ["O", 0.5153, 0.3934, 0.8555], ["Si", 0.5643, 0.8986, 0.9444], ["O", 0.8693, 0.3113, 0.9117], ["O", 0.3005, 0.1528, 0.6142], ["O", 0.7437, 0.3272, 0.7442], ["O", 0.6519, 0.8437, 0.9644], ["Y", 0.3236, 0.3164, 0.6985], ["Si", 0.6919, 0.4956, 0.8549], ["O", 0.7919, 0.7025, 0.6815], ["O", 0.5747, 0.6713, 0.6545], ["O", 0.3482, 0.1522, 0.6802], ["Si", 0.6269, 0.5853, 0.6782], ["O", 0.1605, 0.3381, 0.6113], ["Si", 0.5918, 0.1782, 0.7366], ["O", 0.468, 0.2269, 0.7419], ["O", 0.0483, 0.217, 0.7852], ["O", 0.5483, 0.1057, 0.7054], ["O", 0.1355, 0.1926, 0.6554], ["O", 0.3704, 0.4065, 0.8999], ["Si", 0.1017, 0.9282, 0.7978], ["O", 0.5859, 0.1884, 0.6547], ["O", 0.3197, 0.4653, 0.654], ["O", 0.9804, 0.5122, 0.966], ["Si", 0.4406, 0.5841, 0.6327], ["O", 0.6952, 0.3672, 0.9651], ["O", 0.5101, 0.9589, 0.8054], ["Si", 0.8379, 0.5194, 0.9552], ["O", 0.2035, 0.8397, 0.6131], ["O", 0.3529, 0.9259, 0.6632], ["Si", 0.0533, 0.1044, 0.8475], ["O", 0.7412, 0.6656, 0.8645], ["O", 0.1004, 0.6757, 0.6578], ["Si", 0.1505, 0.997, 0.9532], ["O", 0.3639, 0.1506, 0.8876], ["O", 0.1587, 0.8568, 0.9646], ["O", 0.8074, 0.8357, 0.9112], ["O", 0.5243, 0.5335, 0.7056], ["O", 0.3681, 0.6615, 0.6138], ["O", 0.5674, 0.4681, 0.773], ["Si", 0.8824, 0.3796, 0.7654], ["O", 0.47, 0.7776, 0.9184], ["O", 0.539, 0.9988, 0.6128], ["O", 0.7359, 0.9875, 0.6561]]}, "structure_after_r2scan": {"lattice_angstrom": [[9.228, 5.328, 0.0], [-9.228, 5.328, 0.0], [0.0, 0.0, 47.379]], "sites_fractional": [["Si", 0.9995, 0.5042, 0.5779], ["Si", 0.1745, 0.834, 0.5792], ["Si", 0.0025, 0.0028, 0.5769], ["Si", 0.1654, 0.3362, 0.5776], ["Si", 0.3408, 0.6667, 0.5791], ["Si", 0.3306, 0.1659, 0.5788], ["Si", 0.4996, 0.5003, 0.577], ["Si", 0.6701, 0.8364, 0.5759], ["Si", 0.5076, 0.0022, 0.5789], ["Si", 0.6669, 0.3369, 0.5788], ["Si", 0.8346, 0.6725, 0.5804], ["Si", 0.8342, 0.1692, 0.5771], ["C", 0.172, 0.6675, 0.566], ["C", 0.3386, 0.0027, 0.5664], ["C", 0.1678, 0.1698, 0.5648], ["C", 0.3332, 0.5001, 0.5645], ["C", 0.5012, 0.8343, 0.5647], ["C", 0.4983, 0.3323, 0.5658], ["C", 0.6674, 0.6677, 0.565], ["C", 0.8373, 0.003, 0.5639], ["C", 0.6681, 0.1708, 0.565], ["C", 0.8328, 0.504, 0.5657], ["C", 0.0059, 0.8357, 0.5661], ["C", 0.9997, 0.3365, 0.5651], ["Si", 0.168, 0.6669, 0.5256], ["Si", 0.3346, 0.0006, 0.5257], ["Si", 0.167, 0.1673, 0.525], ["Si", 0.333, 0.5002, 0.525], ["Si", 0.4994, 0.8331, 0.525], ["Si", 0.4993, 0.3325, 0.5254], ["Si", 0.667, 0.6667, 0.5252], ["Si", 0.8343, 0.0005, 0.5246], ["Si", 0.6666, 0.1676, 0.5253], ["Si", 0.8329, 0.5008, 0.5257], ["Si", 0.001, 0.8332, 0.5257], ["Si", 0.9995, 0.3338, 0.5251], ["C", 0.1667, 0.5, 0.5121], ["C", 0.3333, 0.8333, 0.5121], ["C", 0.1667, 1.0, 0.5121], ["C", 0.3333, 0.3333, 0.5121], ["C", 0.5, 0.6667, 0.5121], ["C", 0.5, 0.1667, 0.5121], ["C", 0.6667, 0.5, 0.5121], ["C", 0.8333, 0.8333, 0.5121], ["C", 0.6667, 1.0, 0.5121], ["C", 0.8333, 0.3333, 0.5121], ["C", 0.0, 0.6667, 0.5121], ["C", 0.0, 0.1667, 0.5121], ["Si", 0.1667, 0.5, 0.4721], ["Si", 0.3333, 0.8333, 0.4721], ["Si", 0.1667, 1.0, 0.4721], ["Si", 0.3333, 0.3333, 0.4721], ["Si", 0.5, 0.6667, 0.4721], ["Si", 0.5, 0.1667, 0.4721], ["Si", 0.6667, 0.5, 0.4721], ["Si", 0.8333, 0.8333, 0.4721], ["Si", 0.6667, 1.0, 0.4721], ["Si", 0.8333, 0.3333, 0.4721], ["Si", 0.0, 0.6667, 0.4721], ["Si", 0.0, 0.1667, 0.4721], ["C", 0.1667, 0.6667, 0.4588], ["C", 0.3333, 0.0, 0.4588], ["C", 0.1667, 0.1667, 0.4588], ["C", 0.3333, 0.5, 0.4588], ["C", 0.5, 0.8333, 0.4588], ["C", 0.5, 0.3333, 0.4588], ["C", 0.6667, 0.6667, 0.4588], ["C", 0.8333, 0.0, 0.4588], ["C", 0.6667, 0.1667, 0.4588], ["C", 0.8333, 0.5, 0.4588], ["C", 0.0, 0.8333, 0.4588], ["C", 0.0, 0.3333, 0.4588], ["Si", 0.1667, 0.6667, 0.419], ["Si", 0.3333, 0.0, 0.419], ["Si", 0.1667, 0.1667, 0.419], ["Si", 0.3333, 0.5, 0.419], ["Si", 0.5, 0.8333, 0.419], ["Si", 0.5, 0.3333, 0.419], ["Si", 0.6667, 0.6667, 0.419], ["Si", 0.8333, 0.0, 0.419], ["Si", 0.6667, 0.1667, 0.419], ["Si", 0.8333, 0.5, 0.419], ["Si", 0.0, 0.8333, 0.419], ["Si", 0.0, 0.3333, 0.419], ["C", 1.0, 0.5, 0.4058], ["C", 0.1667, 0.8333, 0.4058], ["C", 0.0, 0.0, 0.4058], ["C", 0.1667, 0.3333, 0.4058], ["C", 0.3333, 0.6667, 0.4058], ["C", 0.3333, 0.1667, 0.4058], ["C", 0.5, 0.5, 0.4058], ["C", 0.6667, 0.8333, 0.4058], ["C", 0.5, 1.0, 0.4058], ["C", 0.6667, 0.3333, 0.4058], ["C", 0.8333, 0.6667, 0.4058], ["C", 0.8333, 0.1667, 0.4058], ["Si", 1.0, 0.5, 0.3658], ["Si", 0.1667, 0.8333, 0.3658], ["Si", 0.0, 0.0, 0.3658], ["Si", 0.1667, 0.3333, 0.3658], ["Si", 0.3333, 0.6667, 0.3658], ["Si", 0.3333, 0.1667, 0.3658], ["Si", 0.5, 0.5, 0.3658], ["Si", 0.6667, 0.8333, 0.3658], ["Si", 0.5, 1.0, 0.3658], ["Si", 0.6667, 0.3333, 0.3658], ["Si", 0.8333, 0.6667, 0.3658], ["Si", 0.8333, 0.1667, 0.3658], ["C", 0.1667, 0.6667, 0.3525], ["C", 0.3333, 0.0, 0.3525], ["C", 0.1667, 0.1667, 0.3525], ["C", 0.3333, 0.5, 0.3525], ["C", 0.5, 0.8333, 0.3525], ["C", 0.5, 0.3333, 0.3525], ["C", 0.6667, 0.6667, 0.3525], ["C", 0.8333, 0.0, 0.3525], ["C", 0.6667, 0.1667, 0.3525], ["C", 0.8333, 0.5, 0.3525], ["C", 0.0, 0.8333, 0.3525], ["C", 0.0, 0.3333, 0.3525], ["H", 0.1667, 0.6667, 0.3299], ["H", 0.3333, 0.0, 0.3299], ["H", 0.1667, 0.1667, 0.3299], ["H", 0.3333, 0.5, 0.3299], ["H", 0.5, 0.8333, 0.3299], ["H", 0.5, 0.3333, 0.3299], ["H", 0.6667, 0.6667, 0.3299], ["H", 0.8333, 0.0, 0.3299], ["H", 0.6667, 0.1667, 0.3299], ["H", 0.8333, 0.5, 0.3299], ["H", 0.0, 0.8333, 0.3299], ["H", 0.0, 0.3333, 0.3299], ["Si", 0.9972, 0.498, 0.0007], ["Si", 0.1636, 0.8317, 0.0001], ["Si", 0.9966, 0.9977, 0.002], ["Si", 0.1652, 0.3339, 0.999], ["Si", 0.3381, 0.6679, 0.9999], ["Si", 0.3262, 0.1611, 0.9991], ["Si", 0.4984, 0.4976, 0.999], ["Si", 0.6622, 0.8294, 0.0006], ["Si", 0.4949, 0.9917, 0.9997], ["Si", 0.666, 0.3326, 0.0003], ["Si", 0.8315, 0.6648, 0.0018], ["Si", 0.8314, 0.1642, 0.9991], ["C", 0.1671, 0.6658, 0.0119], ["C", 0.3315, 0.9979, 0.0128], ["C", 0.1645, 0.1665, 0.0134], ["C", 0.3327, 0.4992, 0.0132], ["C", 0.4993, 0.8319, 0.0148], ["C", 0.4959, 0.3283, 0.0119], ["C", 0.6649, 0.6646, 0.0132], ["C", 0.8302, 0.9979, 0.013], ["C", 0.6634, 0.1631, 0.0119], ["C", 0.8315, 0.498, 0.0149], ["C", 0.9981, 0.8311, 0.0143], ["C", 0.9971, 0.3311, 0.0127], ["Si", 0.167, 0.6667, 0.0527], ["Si", 0.3332, 0.9998, 0.0528], ["Si", 0.1668, 0.1673, 0.053], ["Si", 0.3334, 0.5, 0.0527], ["Si", 0.4998, 0.8328, 0.0536], ["Si", 0.4986, 0.3319, 0.0525], ["Si", 0.6659, 0.6662, 0.053], ["Si", 0.8326, 0.9997, 0.053], ["Si", 0.666, 0.1659, 0.0525], ["Si", 0.8329, 0.4994, 0.0537], ["Si", 0.9997, 0.8327, 0.0536], ["Si", 0.9994, 0.3327, 0.0527], ["C", 0.1667, 0.5, 0.0663], ["C", 0.3333, 0.8333, 0.0663], ["C", 0.1667, 1.0, 0.0663], ["C", 0.3333, 0.3333, 0.0663], ["C", 0.5, 0.6667, 0.0663], ["C", 0.5, 0.1667, 0.0663], ["C", 0.6667, 0.5, 0.0663], ["C", 0.8333, 0.8333, 0.0663], ["C", 0.6667, 1.0, 0.0663], ["C", 0.8333, 0.3333, 0.0663], ["C", 0.0, 0.6667, 0.0663], ["C", 0.0, 0.1667, 0.0663], ["Si", 0.1667, 0.5, 0.1063], ["Si", 0.3333, 0.8333, 0.1063], ["Si", 0.1667, 1.0, 0.1063], ["Si", 0.3333, 0.3333, 0.1063], ["Si", 0.5, 0.6667, 0.1063], ["Si", 0.5, 0.1667, 0.1063], ["Si", 0.6667, 0.5, 0.1063], ["Si", 0.8333, 0.8333, 0.1063], ["Si", 0.6667, 1.0, 0.1063], ["Si", 0.8333, 0.3333, 0.1063], ["Si", 0.0, 0.6667, 0.1063], ["Si", 0.0, 0.1667, 0.1063], ["C", 0.1667, 0.6667, 0.1196], ["C", 0.3333, 0.0, 0.1196], ["C", 0.1667, 0.1667, 0.1196], ["C", 0.3333, 0.5, 0.1196], ["C", 0.5, 0.8333, 0.1196], ["C", 0.5, 0.3333, 0.1196], ["C", 0.6667, 0.6667, 0.1196], ["C", 0.8333, 0.0, 0.1196], ["C", 0.6667, 0.1667, 0.1196], ["C", 0.8333, 0.5, 0.1196], ["C", 0.0, 0.8333, 0.1196], ["C", 0.0, 0.3333, 0.1196], ["Si", 0.1667, 0.6667, 0.1594], ["Si", 0.3333, 0.0, 0.1594], ["Si", 0.1667, 0.1667, 0.1594], ["Si", 0.3333, 0.5, 0.1594], ["Si", 0.5, 0.8333, 0.1594], ["Si", 0.5, 0.3333, 0.1594], ["Si", 0.6667, 0.6667, 0.1594], ["Si", 0.8333, 0.0, 0.1594], ["Si", 0.6667, 0.1667, 0.1594], ["Si", 0.8333, 0.5, 0.1594], ["Si", 0.0, 0.8333, 0.1594], ["Si", 0.0, 0.3333, 0.1594], ["C", 1.0, 0.5, 0.1726], ["C", 0.1667, 0.8333, 0.1726], ["C", 0.0, 0.0, 0.1726], ["C", 0.1667, 0.3333, 0.1726], ["C", 0.3333, 0.6667, 0.1726], ["C", 0.3333, 0.1667, 0.1726], ["C", 0.5, 0.5, 0.1726], ["C", 0.6667, 0.8333, 0.1726], ["C", 0.5, 1.0, 0.1726], ["C", 0.6667, 0.3333, 0.1726], ["C", 0.8333, 0.6667, 0.1726], ["C", 0.8333, 0.1667, 0.1726], ["Si", 1.0, 0.5, 0.2126], ["Si", 0.1667, 0.8333, 0.2126], ["Si", 0.0, 0.0, 0.2126], ["Si", 0.1667, 0.3333, 0.2126], ["Si", 0.3333, 0.6667, 0.2126], ["Si", 0.3333, 0.1667, 0.2126], ["Si", 0.5, 0.5, 0.2126], ["Si", 0.6667, 0.8333, 0.2126], ["Si", 0.5, 1.0, 0.2126], ["Si", 0.6667, 0.3333, 0.2126], ["Si", 0.8333, 0.6667, 0.2126], ["Si", 0.8333, 0.1667, 0.2126], ["C", 0.1667, 0.6667, 0.2259], ["C", 0.3333, 0.0, 0.2259], ["C", 0.1667, 0.1667, 0.2259], ["C", 0.3333, 0.5, 0.2259], ["C", 0.5, 0.8333, 0.2259], ["C", 0.5, 0.3333, 0.2259], ["C", 0.6667, 0.6667, 0.2259], ["C", 0.8333, 0.0, 0.2259], ["C", 0.6667, 0.1667, 0.2259], ["C", 0.8333, 0.5, 0.2259], ["C", 0.0, 0.8333, 0.2259], ["C", 0.0, 0.3333, 0.2259], ["H", 0.1667, 0.6667, 0.2485], ["H", 0.3333, 0.0, 0.2485], ["H", 0.1667, 0.1667, 0.2485], ["H", 0.3333, 0.5, 0.2485], ["H", 0.5, 0.8333, 0.2485], ["H", 0.5, 0.3333, 0.2485], ["H", 0.6667, 0.6667, 0.2485], ["H", 0.8333, 0.0, 0.2485], ["H", 0.6667, 0.1667, 0.2485], ["H", 0.8333, 0.5, 0.2485], ["H", 0.0, 0.8333, 0.2485], ["H", 0.0, 0.3333, 0.2485], ["O", 0.1277, 0.3279, 0.6966], ["Si", 0.9884, 0.5116, 0.6455], ["O", 0.0264, 0.5054, 0.8878], ["O", 0.0878, 0.959, 0.9204], ["O", 0.2664, 0.1707, 0.7742], ["O", 0.4545, 0.92, 0.8823], ["O", 0.8401, 0.2294, 0.7953], ["O", 0.9974, 0.5174, 0.6117], ["O", 0.1155, 0.9367, 0.652], ["O", 0.35, 0.0028, 0.8418], ["O", 0.5238, 0.7367, 0.772], ["O", 0.3674, 0.6854, 0.9654], ["O", 0.172, 0.7978, 0.8757], ["Si", 0.3441, 0.2428, 0.8792], ["O", 0.9161, 0.9194, 0.8738], ["Si", 0.9342, 0.9414, 0.9114], ["O", 0.9354, 0.7072, 0.8056], ["O", 0.6813, 0.8606, 0.6104], ["Si", 0.5796, 0.8958, 0.783], ["O", 0.0349, 0.3944, 0.654], ["O", 0.9187, 0.078, 0.9184], ["Y", 0.3384, 0.4774, 0.9378], ["O", 0.5842, 0.9996, 0.7574], ["O", 0.6561, 0.3416, 0.613], ["Si", 0.1557, 0.0796, 0.6328], ["Si", 0.3808, 0.982, 0.8099], ["Si", 0.6607, 0.3489, 0.647], ["O", 0.7517, 0.4602, 0.8272], ["O", 0.8331, 0.6935, 0.6139], ["O", 0.8405, 0.5154, 0.9214], ["O", 0.0607, 0.9623, 0.8257], ["Si", 0.9146, 0.5517, 0.8142], ["Si", 0.1359, 0.6331, 0.8667], ["O", 0.0214, 0.3603, 0.7494], ["Si", 0.4392, 0.233, 0.7741], ["O", 0.4727, 0.145, 0.7979], ["O", 0.7403, 0.9544, 0.7971], ["Y", 0.8274, 0.8411, 0.6457], ["O", 0.8266, 0.4472, 0.6571], ["Si", 0.1965, 0.8385, 0.6475], ["O", 0.2917, 0.1312, 0.964], ["Si", 0.451, 0.7679, 0.8854], ["O", 0.8318, 0.1595, 0.9647], ["Si", 0.8611, 0.4096, 0.9], ["O", 0.1807, 0.1689, 0.8629], ["O", 0.0263, 0.9214, 0.77], ["O", 0.4827, 0.9598, 0.9656], ["Si", 0.7343, 0.7539, 0.8801], ["O", 0.9221, 0.4853, 0.7837], ["Si", 0.0987, 0.0948, 0.7662], ["O", 0.222, 0.883, 0.7955], ["Si", 0.7994, 0.1177, 0.9318], ["O", 0.4886, 0.4987, 0.6114], ["O", 0.005, 0.9891, 0.9674], ["Si", 0.1162, 0.3135, 0.7301], ["O", 0.835, 0.6499, 0.9672], ["O", 0.9245, 0.1085, 0.8382], ["O", 0.0495, 0.5843, 0.836], ["O", 0.5775, 0.4262, 0.6623], ["Si", 0.3272, 0.954, 0.874], ["O", 0.0683, 0.1412, 0.7357], ["O", 0.6424, 0.9792, 0.9263], ["O", 0.0111, 0.0151, 0.6124], ["Si", 0.4572, 0.077, 0.6797], ["Si", 0.6857, 0.0076, 0.6263], ["O", 0.5981, 0.7739, 0.8721], ["Si", 0.1474, 0.3446, 0.6462], ["O", 0.2983, 0.6465, 0.8695], ["O", 0.4972, 0.4948, 0.9651], ["O", 0.8201, 0.153, 0.6115], ["O", 0.2886, 0.4002, 0.7387], ["Si", 0.8786, 0.1083, 0.8052], ["O", 0.7363, 0.3695, 0.8767], ["O", 0.1689, 0.3435, 0.9652], ["Y", 0.5015, 0.5538, 0.7526], ["O", 0.4887, 0.3363, 0.8577], ["Si", 0.5209, 0.8445, 0.9486], ["O", 0.8346, 0.262, 0.9141], ["O", 0.3017, 0.1496, 0.614], ["O", 0.7496, 0.2703, 0.745], ["O", 0.6463, 0.8278, 0.9662], ["Y", 0.3331, 0.3242, 0.6943], ["Si", 0.6646, 0.439, 0.8568], ["O", 0.7967, 0.6996, 0.6801], ["O", 0.5721, 0.6671, 0.655], ["O", 0.3573, 0.144, 0.6873], ["Si", 0.6311, 0.5846, 0.678], ["O", 0.1585, 0.3389, 0.6119], ["Si", 0.5914, 0.1275, 0.7381], ["O", 0.474, 0.1785, 0.7444], ["O", 0.0264, 0.1508, 0.7889], ["O", 0.5497, 0.0653, 0.7061], ["O", 0.1436, 0.1916, 0.6545], ["O", 0.3481, 0.3491, 0.9027], ["Si", 0.0636, 0.8669, 0.7992], ["O", 0.5847, 0.1841, 0.6577], ["O", 0.3151, 0.4659, 0.655], ["O", 0.9775, 0.5029, 0.9663], ["Si", 0.4377, 0.5816, 0.6329], ["O", 0.6914, 0.3585, 0.9659], ["O", 0.4736, 0.9012, 0.8072], ["Si", 0.8341, 0.5071, 0.9551], ["O", 0.2033, 0.8365, 0.6133], ["O", 0.3505, 0.9193, 0.6638], ["Si", 0.03, 0.0497, 0.8494], ["O", 0.7161, 0.6092, 0.8665], ["O", 0.0962, 0.673, 0.6581], ["Si", 0.1439, 0.9863, 0.9535], ["O", 0.3443, 0.0952, 0.8902], ["O", 0.1551, 0.8488, 0.9653], ["O", 0.7854, 0.783, 0.9129], ["O", 0.5351, 0.5348, 0.7063], ["O", 0.3672, 0.6603, 0.6142], ["O", 0.5281, 0.4041, 0.7766], ["Si", 0.8821, 0.3354, 0.7678], ["O", 0.4471, 0.7275, 0.9187], ["O", 0.5378, 0.9984, 0.6132], ["O", 0.7324, 0.9842, 0.6564]]}, "definitions": "The barrier for holes is the channel's valence edge less the insulator's, and that for electrons is the insulator's conduction edge less the channel's. By our own rule, the glass's valence edge passes over one filled level for every 20 anions, which in oxides usually puts it 0.2 to 0.7 eV under the highest, and with nitrogen can put it further. Its conduction edge passes over up to as many empty levels that are spread over fewer than ten atoms.", "run_times": ["r²SCAN and HSE06 on the channel's crystal (8 atoms): 8 s on 16 vCPUs (Intel Xeon).", "melt, quench and vibrations of the glass with PET-MAD, 6 runs (115 atoms): 2,351 to 2,452 s each on 4 vCPUs (AMD EPYC).", "r²SCAN relaxation of the glass in the DFT code, 6 runs (115 atoms): 103 to 440 s each on 16 vCPUs (AMD EPYC).", "levels of the glass in the DFT code, once with HSE06 and twice with dielectric-dependent PBE0, 6 runs (115 atoms): 226 to 365 s each on 16 vCPUs (AMD EPYC).", "melt and quench of the insulator on the channel with PET-MAD, 10 runs (286 atoms): 726 to 3,423 s each on 16 vCPUs (AMD EPYC, Intel Xeon).", "r²SCAN relaxation of the stack in the DFT code, 10 runs (382 atoms): 170 to 627 s each on 16 vCPUs (AMD EPYC, Intel Xeon)."]}